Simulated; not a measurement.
{"formula": "TiB2", "space_group": "P6/mmm", "property": "relaxed structure and ground state", "method": {"name": "rVV10", "program": "VASP 6.6.1", "in_general": "The crystal is relaxed with density functional theory in VASP, a plane-wave PAW code, using rVV10, a nonlocal van der Waals functional, with spin. DFT starts from a learned potential's guess (PET-MAD or PET-OMat) where that lies near the starting structure, and from the starting structure too where the guess goes far. A few collinear magnetic orders are tried wherever a moment survives, and the relaxation keeps the starting symmetry unless such an order lowers it. All this is at 0 K, for perfectly ordered crystals, without zero-point energy, spin–orbit coupling or a Hubbard U. VASP gives the energies, forces and stresses, and our own optimiser moves the atoms and the cell, with the stress corrected for the finite cutoff."}, "values": {"volume_Å3_per_atom": 8.59, "density_g_per_cm3": 4.48, "formation_energy_eV_per_atom": -0.999, "band_gap_eV": 0.0, "magnetic_order": "none"}, "structure": {"cell": {"a": 3.032, "c": 3.238}, "sites": [["Ti", "1a", 0, 0, 0], ["B", "2d", "1/3", "2/3", 0.5]], "relaxed_in": "rVV10", "starting_structure": "a measured one from the Crystallography Open Database", "before_relaxation": {"space_group": "P6/mmm", "cell": {"a": 3.029, "c": 3.228}, "sites": [["Ti", "1a", 0, 0, 0], ["B", "2d", "1/3", "2/3", 0.5]]}}, "measured": ["Measured at an unlisted temperature: a = 3.029 Å and c = 3.228 Å (Möhr et al., Zeitschrift für anorganische und allgemeine Chemie, 1996; COD 2002799). The relaxed volume is 0.5% larger."], "notes_on_the_results": {"notes": ["Relaxed TiB₂: space group P6/mmm, 3 atoms in the primitive cell, 8.59 Å³ per atom, 4.48 g/cm³", "Neighbours: Ti has 12 B at 2.38 Å and 8 Ti (6 at 3.03 and 2 at 3.24 Å). B has 3 B at 1.75 Å and 6 Ti at 2.38 Å.", "Formation energy: −0.999 eV per atom, from hcp Ti (space group P6_3/mmc) and α-rhombohedral B (space group R-3m).", "Magnetism: no moments. No lower state came from starting with parallel spins.", "Band gap (rVV10): none, so it is a metal. Its electrons could fill whole bands, but these overlap the next by at least 0.85 eV. The density of states at the Fermi level, averaged over about 0.1 eV, is 0.13 per eV per atom."]}, "run_times": {"this_calculation": ["VASP, rVV10 single point, 3 runs (3 atoms, light settings): from 14 s (1,210 k-points) to 27 s (1,210 k-points, spin-polarised) on 16 vCPUs, summing to 61 s.", "The learned potential PET-OMat, finite-difference Hessian to precondition DFT's relaxation, 2 runs (3 atoms): 9 to 11 s each on 4 vCPUs.", "VASP, rVV10 relaxation, 2 runs (3 atoms): 61 s (900 k-points, 4 steps) and 79 s (4,800 k-points, 3 steps) on 16 vCPUs (AMD EPYC).", "VASP, rVV10 single point with band energies (3 atoms, 2,028 k-points, bands at 1,356 k-points): 62 s on 16 vCPUs (AMD EPYC).", "Together these used 71 vCPU-minutes."]}}